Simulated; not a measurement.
{"material": "amorphous Ti₀.₉Si₀.₁O₂ on Si₃Ge", "family": "amorphous insulators on silicon, germanium and other cubic channels", "design": {"channel": "Si3Ge", "host": "Ti", "guest": "Si", "share": 0.1, "nitrogen": 0}, "what": "one periodic stack of amorphous Ti₀.₉Si₀.₁O₂ and Si₃Ge(001), with two interfaces", "formula": "Ti36Ge24O96Si68", "method": "A stack is periodic, with two abrupt interfaces on Si₃Ge(001), and has no native oxide, interlayer, hydrogen or fixed charge. The insulator has just enough extra anions to take the electrons of the faces' cut bonds. The channel is an unstrained, ordered cell of eight atoms, and not a random alloy. The insulator was melted and quenched between the faces by the learned potential PET-MAD, with every mass set to 25 u, under restraints that keep the channel whole, its back bonds free of anions, the anions apart and the film unpolarised. Then r²SCAN relaxed it for up to about eight steps at one k-point, with the channel's inner planes held, and lined up the two sides by the potentials at their atoms. The insulator's edges are medians over 6 cells of the glass alone, which PET-MAD quenched and r²SCAN relaxed. They are from PBE0 with 1/ε∞ of exact exchange, in one snapshot of PET-MAD's zero-point and 300 K vibrations. The channel's edges are HSE06's at r²SCAN's lattice, with the valence edge raised as spin–orbit coupling raises r²SCAN's. The code is our DFT code, but for the channel's lattice and spin–orbit shift and the glass's ε∞, which are VASP's.", "check_against_measurements": {"summary": "This method failed its check, against internal photoemission from one group on 12 channels and photoemission from seven groups on silicon. Between channels, a change in the insulator's conduction edge over the channel's valence edge was 0.68 eV off (root mean square), where 0.5 was allowed and predicting no change gives 0.70. A change of insulator was 0.69 eV off for electrons, against 0.64, and 0.87 for holes, against 0.92. Without silica, both were about twice as far off as predicting no change. Against internal photoemission, the conduction edges of insulators other than silica lay 0.5 eV too low on silicon, on average, and 0.5 eV too high on germanium. Barriers for holes were 0.7 eV too high on average, and Al₂O₃'s and HfO₂'s on silicon 0.9 to 2.3 eV too high. Nine of the alloy channels weren't compared, SiGe among them. The channel's gap, which the barrier for electrons subtracts, is unchecked, as are the density, the permittivity and the bonds.", "properties": {}}, "caveats": ["The potential feels no long-range field, and it sets where the ions near the interface end up, and so the interface's dipole. Melting eight pairs again in r²SCAN moved their mean barriers by up to 0.7 eV, and the standard errors leave that out.", "A stack has a gap if r²SCAN gives it over 0.3 eV at its one k-point. The others are averaged in, and the mean is unsound if they are the majority.", "By our own rule, a cell is partly crystallised if its cations' strongest Bragg peak is over half a perfect crystal's. Glassy ones have 0.15 to 0.4 of it, and some lie between.", "The hybrid's gaps of these glasses can miss those of real films by about 2 eV either way. Silica's is 9.9 eV against a measured 8.9 (Afanas'ev and Stesmans, 2000)."], "against_photoemission": "This very pair wasn't compared. In the check's TiO₂ on Si, the barrier for holes is 1.13 eV above one group's measured value. This design may miss by another amount.", "this_stack": {"electron_barrier_ev": 0.832, "hole_barrier_ev": 3.253, "r2scan_gap_at_one_k_point_ev": 0.659}, "mean_of_all_stacks": {"electron_barrier_ev": 0.459, "hole_barrier_ev": 3.626, "percent_with_a_gap": 50.0}, "partly_crystallised": false, "strongest_bragg_peak_of_the_cations": 0.222, "mean_atom_of_the_channel_faces": {"bonds_to_insulator_anions": 2.0, "bonds_to_insulator_cations": 0.0, "bonds_along_the_face": 0.0, "share_with_under_four_bonds": 0.0}, "largest_force_left_ev_angstrom": 0.075, "quench_ps": 13.8, "structure_from_learned_potential": {"lattice_angstrom": [[10.99, 0.0, 0.0], [0.0, 10.99, 0.0], [0.0, 0.0, 30.476]], "sites_fractional": [["Si", 0.0169, 0.0266, 0.4496], ["Si", 0.2225, 0.2323, 0.4523], ["Si", 0.9737, 0.4775, 0.4504], ["Si", 0.2682, 0.7562, 0.4479], ["Si", 0.4625, 0.9731, 0.4525], ["Si", 0.7679, 0.269, 0.4511], ["Si", 0.5184, 0.5187, 0.4413], ["Si", 0.7247, 0.722, 0.4563], ["Ge", 0.1195, 0.3735, 0.4064], ["Si", 0.3709, 0.1272, 0.4086], ["Ge", 0.1182, 0.8703, 0.4084], ["Si", 0.3761, 0.6276, 0.4009], ["Ge", 0.6254, 0.3671, 0.4037], ["Si", 0.8745, 0.1288, 0.4059], ["Ge", 0.6224, 0.8737, 0.4115], ["Si", 0.8737, 0.6296, 0.4088], ["Si", 0.9978, 0.249, 0.3598], ["Ge", 0.2479, 0.999, 0.3617], ["Si", 0.9965, 0.7485, 0.3618], ["Ge", 0.2478, 0.498, 0.3602], ["Si", 0.4956, 0.2447, 0.3611], ["Ge", 0.748, 0.9989, 0.3628], ["Si", 0.5033, 0.7542, 0.36], ["Ge", 0.7531, 0.5018, 0.3606], ["Si", 0.1236, 0.1264, 0.3155], ["Si", 0.3764, 0.3736, 0.3155], ["Si", 0.1236, 0.6264, 0.3155], ["Si", 0.3764, 0.8736, 0.3155], ["Si", 0.6236, 0.1264, 0.3155], ["Si", 0.8764, 0.3736, 0.3155], ["Si", 0.6236, 0.6264, 0.3155], ["Si", 0.8764, 0.8736, 0.3155], ["Si", 0.9986, 0.0014, 0.2715], ["Si", 0.2514, 0.2486, 0.2715], ["Si", 0.9986, 0.5014, 0.2715], ["Si", 0.2514, 0.7486, 0.2715], ["Si", 0.4986, 0.0014, 0.2715], ["Si", 0.7514, 0.2486, 0.2715], ["Si", 0.4986, 0.5014, 0.2715], ["Si", 0.7514, 0.7486, 0.2715], ["Ge", 0.1236, 0.3736, 0.2264], ["Si", 0.3764, 0.1264, 0.2264], ["Ge", 0.1236, 0.8736, 0.2264], ["Si", 0.3764, 0.6264, 0.2264], ["Ge", 0.6236, 0.3736, 0.2264], ["Si", 0.8764, 0.1264, 0.2264], ["Ge", 0.6236, 0.8736, 0.2264], ["Si", 0.8764, 0.6264, 0.2264], ["Si", 0.9986, 0.2486, 0.1803], ["Ge", 0.2514, 0.0014, 0.1803], ["Si", 0.9986, 0.7486, 0.1803], ["Ge", 0.2514, 0.5014, 0.1803], ["Si", 0.4986, 0.2486, 0.1803], ["Ge", 0.7514, 0.0014, 0.1803], ["Si", 0.4986, 0.7486, 0.1803], ["Ge", 0.7514, 0.5014, 0.1803], ["Si", 0.1236, 0.1264, 0.1352], ["Si", 0.3764, 0.3736, 0.1352], ["Si", 0.1236, 0.6264, 0.1352], ["Si", 0.3764, 0.8736, 0.1352], ["Si", 0.6236, 0.1264, 0.1352], ["Si", 0.8764, 0.3736, 0.1352], ["Si", 0.6236, 0.6264, 0.1352], ["Si", 0.8764, 0.8736, 0.1352], ["Si", 0.995, 0.0029, 0.0917], ["Si", 0.2531, 0.2446, 0.0895], ["Si", 0.9992, 0.4954, 0.0896], ["Si", 0.2544, 0.7512, 0.0929], ["Si", 0.4979, 0.9987, 0.0889], ["Si", 0.7518, 0.2496, 0.0894], ["Si", 0.5026, 0.4984, 0.0901], ["Si", 0.7552, 0.745, 0.0903], ["Ge", 0.116, 0.3569, 0.0439], ["Si", 0.3762, 0.124, 0.0413], ["Ge", 0.1181, 0.8692, 0.0506], ["Si", 0.3883, 0.6389, 0.0486], ["Ge", 0.6179, 0.3636, 0.0422], ["Si", 0.8811, 0.1295, 0.0438], ["Ge", 0.6254, 0.8655, 0.0458], ["Si", 0.8784, 0.6215, 0.0435], ["Si", 0.0125, 0.2224, 0.9903], ["Ge", 0.2187, 0.0106, 0.0017], ["Si", 0.0367, 0.7162, 0.0043], ["Ge", 0.2486, 0.5089, 0.0136], ["Si", 0.5231, 0.2149, 0.9935], ["Ge", 0.7438, 0.0049, 0.0018], ["Si", 0.526, 0.7319, 0.9957], ["Ge", 0.7334, 0.509, 0.9979], ["O", 0.1475, 0.5969, 0.5685], ["O", 0.6999, 0.1552, 0.7607], ["Ti", 0.9969, 0.8716, 0.8231], ["Ti", 0.0058, 0.1005, 0.7183], ["O", 0.6067, 0.7904, 0.8692], ["O", 0.9995, 0.7865, 0.6847], ["O", 0.7471, 0.9793, 0.6544], ["O", 0.8626, 0.9968, 0.7259], ["Ti", 0.0095, 0.506, 0.5587], ["O", 0.1342, 0.6108, 0.9935], ["O", 0.9361, 0.5009, 0.7725], ["O", 0.2565, 0.6583, 0.9124], ["O", 0.7474, 0.3805, 0.7852], ["O", 0.2706, 0.6833, 0.6659], ["O", 0.351, 0.0629, 0.5745], ["O", 0.9304, 0.2215, 0.7559], ["O", 0.1502, 0.8213, 0.8087], ["O", 0.8811, 0.5984, 0.5686], ["O", 0.1784, 0.211, 0.722], ["O", 0.9564, 0.9867, 0.4959], ["Ti", 0.8738, 0.8223, 0.7206], ["O", 0.1912, 0.5408, 0.8047], ["Ti", 0.6271, 0.3457, 0.6872], ["O", 0.7806, 0.4022, 0.6955], ["Ti", 0.5861, 0.3549, 0.795], ["O", 0.0405, 0.3824, 0.6937], ["O", 0.4241, 0.109, 0.7526], ["O", 0.8665, 0.3773, 0.4578], ["O", 0.2496, 0.0456, 0.8057], ["O", 0.6055, 0.0676, 0.5749], ["O", 0.7139, 0.981, 0.8116], ["O", 0.6219, 0.106, 0.9876], ["Ti", 0.6939, 0.2226, 0.5591], ["Ti", 0.718, 0.8057, 0.8245], ["O", 0.7177, 0.2053, 0.913], ["O", 0.6177, 0.6206, 0.9842], ["O", 0.1509, 0.2665, 0.8107], ["O", 0.9929, 0.35, 0.5837], ["O", 0.2287, 0.9015, 0.6389], ["O", 0.8103, 0.9423, 0.9538], ["O", 0.3158, 0.8879, 0.7322], ["O", 0.3622, 0.8663, 0.4594], ["O", 0.5341, 0.6298, 0.7052], ["O", 0.3616, 0.7168, 0.7922], ["Ti", 0.5614, 0.504, 0.5968], ["Ti", 0.161, 0.8168, 0.6972], ["O", 0.2599, 0.2891, 0.4998], ["O", 0.3465, 0.5541, 0.7386], ["Ti", 0.5059, 0.6397, 0.7673], ["O", 0.3593, 0.0894, 0.6642], ["O", 0.9799, 0.0229, 0.8032], ["Si", 0.4758, 0.0839, 0.5484], ["O", 0.8717, 0.8829, 0.5778], ["O", 0.6875, 0.6038, 0.6256], ["Ti", 0.3624, 0.5296, 0.9148], ["Ti", 0.6889, 0.5709, 0.8975], ["O", 0.1149, 0.1208, 0.9782], ["Ti", 0.2414, 0.3933, 0.8263], ["O", 0.1083, 0.826, 0.5444], ["O", 0.4907, 0.0113, 0.5031], ["Ti", 0.002, 0.945, 0.5514], ["O", 0.0573, 0.8605, 0.8844], ["Ti", 0.3958, 0.3595, 0.5253], ["O", 0.5594, 0.2042, 0.8322], ["O", 0.5243, 0.5632, 0.9016], ["O", 0.8537, 0.2071, 0.8482], ["O", 0.6411, 0.1865, 0.6722], ["Ti", 0.9086, 0.3831, 0.7333], ["Ti", 0.3826, 0.5403, 0.6784], ["O", 0.6249, 0.7446, 0.7788], ["Ti", 0.7345, 0.9623, 0.5995], ["O", 0.3396, 0.4652, 0.9684], ["O", 0.023, 0.7814, 0.9569], ["Si", 0.206, 0.7146, 0.5443], ["O", 0.1247, 0.1238, 0.4621], ["O", 0.9468, 0.2775, 0.9475], ["Ti", 0.357, 0.7771, 0.6271], ["Ti", 0.249, 0.0663, 0.6234], ["O", 0.6165, 0.5878, 0.5479], ["Ti", 0.6127, 0.7219, 0.6595], ["O", 0.0224, 0.5056, 0.4992], ["O", 0.5348, 0.512, 0.8026], ["O", 0.4836, 0.7995, 0.9509], ["O", 0.3275, 0.764, 0.5678], ["O", 0.6537, 0.8142, 0.5971], ["O", 0.2755, 0.4107, 0.6741], ["Ti", 0.8855, 0.8257, 0.9205], ["O", 0.795, 0.6944, 0.9243], ["O", 0.6193, 0.6174, 0.4565], ["Ti", 0.4229, 0.9857, 0.7076], ["O", 0.7106, 0.4193, 0.867], ["O", 0.4986, 0.2282, 0.5372], ["Ti", 0.8391, 0.4848, 0.8232], ["O", 0.7629, 0.461, 0.9427], ["O", 0.7409, 0.7606, 0.6949], ["O", 0.3195, 0.8636, 0.8734], ["O", 0.7273, 0.2271, 0.5001], ["O", 0.1607, 0.2242, 0.6372], ["O", 0.8304, 0.1423, 0.5832], ["Ti", 0.7366, 0.6867, 0.5643], ["Si", 0.1673, 0.3138, 0.6819], ["Ti", 0.3017, 0.8919, 0.81], ["O", 0.5868, 0.9703, 0.7287], ["O", 0.4798, 0.8563, 0.659], ["O", 0.5463, 0.3458, 0.7379], ["O", 0.4733, 0.942, 0.8168], ["O", 0.5293, 0.0256, 0.9023], ["O", 0.4087, 0.4495, 0.5723], ["Ti", 0.7056, 0.0687, 0.7071], ["O", 0.5131, 0.4299, 0.6544], ["Ti", 0.5697, 0.1846, 0.8966], ["O", 0.4611, 0.6358, 0.6268], ["Ti", 0.1919, 0.8122, 0.9148], ["O", 0.9494, 0.156, 0.6659], ["Ti", 0.5626, 0.058, 0.7915], ["Ti", 0.2682, 0.188, 0.7758], ["Ti", 0.986, 0.1997, 0.6091], ["O", 0.8524, 0.8539, 0.8606], ["O", 0.0763, 0.0691, 0.5847], ["O", 0.4854, 0.2557, 0.9439], ["O", 0.3635, 0.3201, 0.7946], ["Ti", 0.4836, 0.8721, 0.8952], ["O", 0.4559, 0.4498, 0.4823], ["O", 0.9395, 0.4252, 0.8659], ["O", 0.3048, 0.4098, 0.8806], ["Ti", 0.8404, 0.1212, 0.8015], ["O", 0.6632, 0.3607, 0.5857], ["O", 0.767, 0.6286, 0.8414], ["O", 0.7605, 0.7522, 0.5063], ["Si", 0.2512, 0.6318, 0.7703], ["O", 0.2316, 0.6848, 0.4926], ["O", 0.8888, 0.7932, 0.78], ["O", 0.1556, 0.6994, 0.7391], ["O", 0.1059, 0.9762, 0.713], ["Ti", 0.8429, 0.3218, 0.8996], ["O", 0.2493, 0.9159, 0.9561]]}, "structure_after_r2scan": {"lattice_angstrom": [[10.99, 0.0, 0.0], [0.0, 10.99, 0.0], [0.0, 0.0, 30.476]], "sites_fractional": [["Si", 0.0183, 0.029, 0.4492], ["Si", 0.2243, 0.2308, 0.4525], ["Si", 0.9744, 0.4794, 0.4502], ["Si", 0.2717, 0.7584, 0.4483], ["Si", 0.4639, 0.974, 0.4522], ["Si", 0.7713, 0.2721, 0.4509], ["Si", 0.5202, 0.5208, 0.4419], ["Si", 0.7246, 0.7236, 0.4559], ["Ge", 0.1218, 0.3747, 0.4075], ["Si", 0.3722, 0.1274, 0.409], ["Ge", 0.118, 0.8692, 0.4096], ["Si", 0.3774, 0.6285, 0.4016], ["Ge", 0.6246, 0.3673, 0.4046], ["Si", 0.876, 0.1308, 0.4061], ["Ge", 0.623, 0.875, 0.4117], ["Si", 0.8745, 0.6311, 0.4094], ["Si", 0.9995, 0.251, 0.3598], ["Ge", 0.2481, 0.9988, 0.3619], ["Si", 0.9969, 0.7486, 0.3615], ["Ge", 0.2491, 0.4992, 0.3601], ["Si", 0.4961, 0.245, 0.3609], ["Ge", 0.7493, 0.0002, 0.3624], ["Si", 0.5038, 0.7544, 0.3599], ["Ge", 0.7536, 0.5022, 0.3608], ["Si", 0.1236, 0.1264, 0.3155], ["Si", 0.3764, 0.3736, 0.3155], ["Si", 0.1236, 0.6264, 0.3155], ["Si", 0.3764, 0.8736, 0.3155], ["Si", 0.6236, 0.1264, 0.3155], ["Si", 0.8764, 0.3736, 0.3155], ["Si", 0.6236, 0.6264, 0.3155], ["Si", 0.8764, 0.8736, 0.3155], ["Si", 0.9986, 0.0014, 0.2715], ["Si", 0.2514, 0.2486, 0.2715], ["Si", 0.9986, 0.5014, 0.2715], ["Si", 0.2514, 0.7486, 0.2715], ["Si", 0.4986, 0.0014, 0.2715], ["Si", 0.7514, 0.2486, 0.2715], ["Si", 0.4986, 0.5014, 0.2715], ["Si", 0.7514, 0.7486, 0.2715], ["Ge", 0.1236, 0.3736, 0.2264], ["Si", 0.3764, 0.1264, 0.2264], ["Ge", 0.1236, 0.8736, 0.2264], ["Si", 0.3764, 0.6264, 0.2264], ["Ge", 0.6236, 0.3736, 0.2264], ["Si", 0.8764, 0.1264, 0.2264], ["Ge", 0.6236, 0.8736, 0.2264], ["Si", 0.8764, 0.6264, 0.2264], ["Si", 0.9986, 0.2486, 0.1803], ["Ge", 0.2514, 0.0014, 0.1803], ["Si", 0.9986, 0.7486, 0.1803], ["Ge", 0.2514, 0.5014, 0.1803], ["Si", 0.4986, 0.2486, 0.1803], ["Ge", 0.7514, 0.0014, 0.1803], ["Si", 0.4986, 0.7486, 0.1803], ["Ge", 0.7514, 0.5014, 0.1803], ["Si", 0.1236, 0.1264, 0.1352], ["Si", 0.3764, 0.3736, 0.1352], ["Si", 0.1236, 0.6264, 0.1352], ["Si", 0.3764, 0.8736, 0.1352], ["Si", 0.6236, 0.1264, 0.1352], ["Si", 0.8764, 0.3736, 0.1352], ["Si", 0.6236, 0.6264, 0.1352], ["Si", 0.8764, 0.8736, 0.1352], ["Si", 0.9946, 0.0035, 0.092], ["Si", 0.2511, 0.2468, 0.0897], ["Si", 0.9987, 0.4966, 0.0896], ["Si", 0.2526, 0.7535, 0.0931], ["Si", 0.4973, 0.9998, 0.0894], ["Si", 0.7502, 0.2514, 0.0897], ["Si", 0.5018, 0.5001, 0.0905], ["Si", 0.7543, 0.7461, 0.0907], ["Ge", 0.1175, 0.3619, 0.0433], ["Si", 0.3746, 0.1256, 0.0422], ["Ge", 0.1172, 0.8716, 0.0501], ["Si", 0.3872, 0.6415, 0.0494], ["Ge", 0.6174, 0.3671, 0.0421], ["Si", 0.8805, 0.1321, 0.0449], ["Ge", 0.6261, 0.869, 0.0463], ["Si", 0.8783, 0.6241, 0.0436], ["Si", 0.0107, 0.2266, 0.9927], ["Ge", 0.2169, 0.0157, 0.0027], ["Si", 0.0358, 0.7187, 0.0042], ["Ge", 0.2491, 0.515, 0.0136], ["Si", 0.522, 0.2167, 0.9956], ["Ge", 0.7446, 0.0096, 0.0032], ["Si", 0.5254, 0.7342, 0.9982], ["Ge", 0.7323, 0.5136, 0.9988], ["O", 0.1453, 0.6067, 0.5695], ["O", 0.7044, 0.1665, 0.7618], ["Ti", 0.9988, 0.8819, 0.8241], ["Ti", 0.0078, 0.1142, 0.7183], ["O", 0.6042, 0.8057, 0.8705], ["O", 0.0028, 0.7982, 0.6854], ["O", 0.7493, 0.9919, 0.655], ["O", 0.8648, 0.0104, 0.727], ["Ti", 0.009, 0.515, 0.5583], ["O", 0.134, 0.6149, 0.9931], ["O", 0.9438, 0.5119, 0.775], ["O", 0.2547, 0.67, 0.9114], ["O", 0.7596, 0.3901, 0.7861], ["O", 0.2737, 0.6986, 0.6685], ["O", 0.3579, 0.0659, 0.5745], ["O", 0.9343, 0.2317, 0.7566], ["O", 0.1548, 0.8372, 0.8112], ["O", 0.8772, 0.6034, 0.5685], ["O", 0.183, 0.2225, 0.7212], ["O", 0.953, 0.993, 0.4957], ["Ti", 0.8763, 0.8365, 0.7207], ["O", 0.1974, 0.5563, 0.807], ["Ti", 0.63, 0.3611, 0.6901], ["O", 0.7826, 0.4196, 0.6982], ["Ti", 0.5995, 0.3714, 0.7994], ["O", 0.0403, 0.3898, 0.6946], ["O", 0.4289, 0.1258, 0.7518], ["O", 0.8673, 0.381, 0.4605], ["O", 0.2541, 0.061, 0.8059], ["O", 0.6105, 0.0733, 0.5746], ["O", 0.715, 0.9956, 0.8135], ["O", 0.622, 0.1099, 0.9886], ["Ti", 0.6951, 0.2306, 0.5589], ["Ti", 0.7141, 0.8237, 0.8263], ["O", 0.7127, 0.2193, 0.9147], ["O", 0.6163, 0.6241, 0.9846], ["O", 0.1519, 0.2795, 0.8103], ["O", 0.9955, 0.3595, 0.5839], ["O", 0.2297, 0.9166, 0.641], ["O", 0.81, 0.9509, 0.9538], ["O", 0.3214, 0.9051, 0.734], ["O", 0.3629, 0.869, 0.4621], ["O", 0.5351, 0.6433, 0.7058], ["O", 0.3667, 0.7302, 0.7926], ["Ti", 0.5587, 0.5077, 0.5976], ["Ti", 0.1625, 0.8314, 0.6986], ["O", 0.2625, 0.2886, 0.5003], ["O", 0.3489, 0.5641, 0.7398], ["Ti", 0.5108, 0.6539, 0.7676], ["O", 0.3641, 0.1042, 0.6636], ["O", 0.9789, 0.0347, 0.8069], ["Si", 0.4814, 0.0886, 0.5473], ["O", 0.8819, 0.8979, 0.58], ["O", 0.6849, 0.6096, 0.6267], ["Ti", 0.361, 0.5422, 0.9144], ["Ti", 0.6879, 0.582, 0.8979], ["O", 0.1116, 0.1245, 0.9794], ["Ti", 0.244, 0.4053, 0.8266], ["O", 0.1111, 0.8339, 0.5419], ["O", 0.4981, 0.0148, 0.5025], ["Ti", 0.008, 0.9553, 0.55], ["O", 0.0552, 0.8771, 0.8858], ["Ti", 0.3955, 0.3629, 0.5256], ["O", 0.5609, 0.2175, 0.8332], ["O", 0.5231, 0.5772, 0.9013], ["O", 0.8534, 0.2203, 0.8505], ["O", 0.6435, 0.2022, 0.6744], ["Ti", 0.9111, 0.3959, 0.7355], ["Ti", 0.3832, 0.5533, 0.6792], ["O", 0.6289, 0.7589, 0.7792], ["Ti", 0.7411, 0.9711, 0.5997], ["O", 0.341, 0.4779, 0.9673], ["O", 0.0206, 0.7852, 0.9569], ["Si", 0.2068, 0.7211, 0.5439], ["O", 0.1275, 0.1222, 0.4642], ["O", 0.943, 0.284, 0.95], ["Ti", 0.3585, 0.7873, 0.628], ["Ti", 0.2541, 0.0779, 0.6228], ["O", 0.6101, 0.5935, 0.5489], ["Ti", 0.6161, 0.7319, 0.6593], ["O", 0.0239, 0.5119, 0.4992], ["O", 0.5428, 0.5275, 0.8035], ["O", 0.481, 0.8051, 0.9538], ["O", 0.3253, 0.7725, 0.5691], ["O", 0.6611, 0.8221, 0.5978], ["O", 0.2731, 0.4263, 0.6741], ["Ti", 0.8851, 0.8341, 0.9214], ["O", 0.7908, 0.7036, 0.9253], ["O", 0.622, 0.6165, 0.4586], ["Ti", 0.4268, 0.0005, 0.707], ["O", 0.7075, 0.4288, 0.8655], ["O", 0.5022, 0.2331, 0.5369], ["Ti", 0.8432, 0.4982, 0.8253], ["O", 0.76, 0.4676, 0.9425], ["O", 0.7432, 0.7725, 0.6947], ["O", 0.3245, 0.877, 0.8735], ["O", 0.7298, 0.2306, 0.5005], ["O", 0.1646, 0.2348, 0.637], ["O", 0.8322, 0.1536, 0.5842], ["Ti", 0.7328, 0.6908, 0.5634], ["Si", 0.1684, 0.3252, 0.6814], ["Ti", 0.3071, 0.9069, 0.8093], ["O", 0.5895, 0.9836, 0.7289], ["O", 0.4822, 0.8673, 0.6591], ["O", 0.5567, 0.3589, 0.742], ["O", 0.4764, 0.9574, 0.8156], ["O", 0.5277, 0.0354, 0.9042], ["O", 0.4084, 0.4484, 0.5744], ["Ti", 0.7088, 0.0818, 0.7074], ["O", 0.5139, 0.4422, 0.6574], ["Ti", 0.5652, 0.1951, 0.8982], ["O", 0.4588, 0.6447, 0.6274], ["Ti", 0.1926, 0.8253, 0.9136], ["O", 0.9543, 0.1622, 0.665], ["Ti", 0.5631, 0.0759, 0.7912], ["Ti", 0.27, 0.2023, 0.7756], ["Ti", 0.9891, 0.2082, 0.6076], ["O", 0.8538, 0.858, 0.8607], ["O", 0.082, 0.0811, 0.5828], ["O", 0.4819, 0.2599, 0.9462], ["O", 0.364, 0.3337, 0.7948], ["Ti", 0.4816, 0.8812, 0.8993], ["O", 0.4571, 0.4549, 0.4839], ["O", 0.9364, 0.4412, 0.8699], ["O", 0.3091, 0.4173, 0.8807], ["Ti", 0.8427, 0.1343, 0.8035], ["O", 0.6619, 0.3676, 0.5867], ["O", 0.7652, 0.6398, 0.8424], ["O", 0.758, 0.7569, 0.5066], ["Si", 0.2563, 0.6443, 0.7712], ["O", 0.2371, 0.6851, 0.4933], ["O", 0.8946, 0.8065, 0.7792], ["O", 0.1604, 0.7157, 0.7412], ["O", 0.1058, 0.9855, 0.7184], ["Ti", 0.8401, 0.3335, 0.9028], ["O", 0.2493, 0.9247, 0.9556]]}, "definitions": "The barrier for holes is the channel's valence edge less the insulator's, and that for electrons is the insulator's conduction edge less the channel's. By our own rule, the glass's valence edge passes over one filled level for every 20 anions, which in oxides usually puts it 0.2 to 0.7 eV under the highest, and with nitrogen can put it further. Its conduction edge passes over up to as many empty levels that are spread over fewer than ten atoms.", "run_times": ["r²SCAN and HSE06 on the channel's crystal in our DFT code (8 atoms): 120 s on 16 vCPUs (Intel Xeon).", "melt, quench and vibrations of the glass with PET-MAD, 6 runs (108 atoms): 3,238 to 3,544 s each on 4 vCPUs (AMD EPYC).", "r²SCAN relaxation of the glass in our DFT code, 6 runs (108 atoms): 211 to 749 s each on 16 vCPUs (AMD EPYC, Intel Xeon).", "levels of the glass in our DFT code, once with HSE06 and twice with dielectric-dependent PBE0, 6 runs (108 atoms): 334 to 877 s each on 16 vCPUs (AMD EPYC, Intel Xeon).", "melt and quench of the insulator on the channel with PET-MAD, 10 runs (224 atoms): 777 to 1,998 s each on 16 vCPUs (AMD EPYC, Intel Xeon).", "r²SCAN relaxation of the stack in our DFT code, 10 runs (224 atoms): 154 to 647 s each on 16 vCPUs (AMD EPYC, Intel Xeon)."]}